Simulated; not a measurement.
{"formula": "Mg4NbPt5", "space_group": "P4/mmm", "property": "optical response and colour of a metal", "method": {"name": "r²SCAN", "program": "dft", "known_error": "In our tests on 21 metals, its reflectance near 633 nm missed the measured one by 4 percentage points in the median, but by 19 to 28 in copper, TiN and AuAl₂, and in an earlier test by 38 in VN."}, "notes": ["The spectrum is that of independent particles, without local fields or spin–orbit coupling. The free electrons' damping isn't calculated, but taken as 0.1 eV. The transitions between bands are smeared by 0.1 eV, and their lifetimes, which would smooth peaks and dips, are left out.", "A reflectance is a flat surface's at normal incidence, and the colour is that of its mirror reflection in daylight. They and ε are means over polarisations. The film is free-standing and has that mean ε, and the sunlight is AM1.5G. The sphere is far smaller than the wavelength, and a value for a range is a mean over photon energy.", "The lowest plasmon is taken as the first energy at which ε₁ rises through zero with an ε₂ under 2, or under 5 if that zero is sharp. The strongest peak of energy loss can lie far higher. Over 8 eV ε₁ often grazes zero, so the plasmon can be many eV wide, and another zero could have counted. Its energy hasn't been tested against measurement."], "values": {"unscreened_plasma_energy_of_free_electrons_eV": 5.71, "least_unscreened_plasma_energy_over_polarisations_eV": 5.28, "polarisation_of_plasmon_and_onset": "across c", "lowest_plasmon_eV": 16.16, "interband_onset_eV": null, "reflectance_percent": {"450 nm": 57, "550 nm": 63, "633 nm": 66, "650 nm": 66}, "permittivity_at_633_nm": {"ε1": -10, "ε2": 19}, "interband_ε2": {"0.5 eV": 66, "0.75 eV": 50, "1 eV": 45, "1.25 eV": 35, "1.5 eV": 26, "2 eV": 18, "3 eV": 12, "5 eV": 6.8}, "plasmonic_quality_−ε1/ε2_at_633_nm": 0.54, "colour_CIELAB": {"L*": 84, "a*": 2, "b*": 6, "C*": 7}, "sunlight_absorbed_by_an_opaque_piece_percent": 32, "daylight_through_a_10_nm_film_percent": 27, "width_of_hyperbolic_range_eV": 0.0, "absorption_of_a_small_sphere_in_water_um2_per_um3": {"400 to 700 nm": 18, "700 to 1350 nm": 3.8}, "mean_interband_ε2_from_800_to_2500_nm": 43}, "structure": {"cell": {"a": 2.924, "c": 18.266}, "sites": [["Mg", "2g", 0, 0, 0.207], ["Mg", "2g", 0, 0, 0.4021], ["Nb", "1a", 0, 0, 0], ["Pt", "1d", 0.5, 0.5, 0.5], ["Pt", "2h", 0.5, 0.5, 0.1044], ["Pt", "2h", 0.5, 0.5, 0.304]], "relaxed_in": "r²SCAN", "starting_structure": "a calculated one from the Alexandria database"}, "ground_state": {"method": "r²SCAN", "program": "dft", "energy_above_hull_meV_per_atom": 13, "magnetic_order": "none"}, "notes_on_the_results": {"notes": ["The free electrons' plasma energy is 5.71 eV (5.9 across c and 5.3 along c). The plasmon is given for light polarised across c, where the crystal conducts best. That polarisation's ε₁ first rises through zero at 9.26 eV, but with an ε₂ of 2.4 that is too damped to count as a plasmon. With such a loss a zero counts only if its width is under a fifth of its energy, and this one's width is 4.02 eV. The lowest zero that is sharp, or has little loss, is the plasmon at 16.16 eV.", "For light polarised across c, the ε₂ of the transitions between bands is already over 1 at 0.3 eV, the lowest energy that is looked at, so no onset is given. A clear window, in which it stays under 1 just above the plasmon, is looked for only where the plasmon lies under 5 eV.", "At 633 nm, by axis, ε is −6.7 + 21i across c and −18 + 15i along c. Depending on the polarisation, it reflects 61% across c and 76% along c, a contrast of 15 points.", "The absorption of a small sphere of it in water has no strong, clear peak between 0.5 and 5 eV, but rises to 71 μm² per μm³ by 5 eV. The sphere's plasmon needs ε₁ near −3.5 and a small ε₂.", "From 4.20 eV to 5.37 eV, ε₁ is negative for one polarisation and positive for another. But to count as hyperbolic it has to be larger in size than ε₂ in both, and no such range is 0.05 eV wide. Within that stretch it comes nearest at 4.52 eV, where ε is −2.1 + 8.1i across c and 1.6 + 6.6i along c."]}, "run_times": {"this_property": ["r²SCAN single point with independent-particle optics (10 atoms, 484 k-points, 242-point k-mesh for the optics, 152 bands, k·p interpolation between the k-points): 1.9 min on 4 vCPUs (AMD EPYC)."]}}